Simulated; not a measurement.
{"formula": "RbK2CdF5", "space_group": "Immm", "property": "refractive index and optical absorption", "method": {"name": "r²SCAN by independent particles, moved to HSE06's gap, without excitons, local fields, phonons or spin–orbit coupling", "program": "dft", "known_error": "In our tests on 54 crystals with direct gaps over 1.2 eV, it missed the refractive index measured below the gap by 3% on average, while Abbe numbers were about a quarter too high, and absorption near the edge was often only half the measured."}, "notes": ["The onsets rest on HSE06's gap, which is too narrow in such halides, and leave out excitons, which lower a real edge and so take back part of that error. In our tests on five, that gap lay from 1.5 eV under the measured edge of absorption to 0.3 above it.", "The remaining notes are on the crystal's structure and ground state.", "The gap of a halide in r²SCAN is typically 25 to 35% too narrow, by our tests."], "values": {"refractive_index_at_long_wavelengths": 1.43, "electronic_permittivity": 2.05, "refractive_index_at_589_nm": 1.44, "refractive_index_at_589_nm_by_polarisation": {"along a": 1.44, "along b": 1.43, "along c": 1.44}, "birefringence_at_long_wavelengths": 0.009, "birefringence_at_589_nm": 0.01, "abbe_number": 83, "onset_of_direct_absorption_at_1_per_μm_eV": 7.15, "onset_above_band_gap_eV": 0.93, "onset_of_direct_absorption_at_10_per_μm_eV": 7.82, "direct_absorption_at_589_nm_per_μm": 0, "efficiency_of_an_ideal_solar_cell_0.5_μm_thick_by_direct_absorption_percent": 0.0}, "structure": {"cell": {"a": 4.318, "b": 6.257, "c": 12.578}, "sites": [["Rb", "2a", 0, 0, 0], ["K", "4j", 0.5, 0, 0.2882], ["Cd", "2c", 0.5, 0.5, 0], ["F", "2d", 0.5, 0, 0.5], ["F", "8l", 0, 0.2421, 0.3701]], "relaxed_in": "r²SCAN", "starting_structure": "a calculated one from the Alexandria database"}, "ground_state": {"method": "r²SCAN", "program": "dft", "energy_above_hull_meV_per_atom": 21, "magnetic_order": "none"}, "notes_on_the_results": {"notes": ["Every transition is moved up by 1.29 eV, which makes the least direct gap 6.48 eV, as in HSE06. The band gap in HSE06 is 6.22 eV, and without phonons nothing is absorbed between the two.", "The transition across r²SCAN's least direct gap, at Γ, is forbidden or nearly so: its Kane energy 2|p|²/m is under 0.01 eV. The first transition at that point whose mean Kane energy is 1 eV or more lies 0.62 eV higher.", "Direct absorption that is under 1 per μm, but can still matter in a thick piece, begins at the least direct gap of 6.48 eV.", "Some polarisation reaches 1 per μm at 7.10 eV, and at 7.47 eV all of them do, a spread of 0.37 eV. By axis, it is first reached at 7.47 eV along a, 7.10 eV along b and 7.43 eV along c.", "Up to 13 eV, the mean ε₂, smoothed by 0.1 eV, has peaks of 1.0 at 8.8 eV and 1.3 at 11.5 eV."]}, "run_times": {"this_property": ["HSE06 single point with band energies (9 atoms, 36 k-points, bands at 4 k-points): 19 s on 16 vCPUs (Intel Xeon).", "r²SCAN single point with independent-particle optics (9 atoms, 120 k-points, 60-point k-mesh for the optics, 75 bands, k·p interpolation between the k-points): 31 s on 4 vCPUs (Intel Xeon).", "r²SCAN single point with independent-particle optics (9 atoms, 120 k-points, 1 k-point for the optics, 21 empty bands): 24 s on 4 vCPUs (Intel Xeon).", "Together these used 8.7 vCPU-minutes."]}}